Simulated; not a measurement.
{"step": "Ru(CH3)Cp(CO)2* + O* → Ru(CH2)Cp(CO)2* + OH*", "abbreviations": {"Cp": "cyclopentadienyl, C5H5"}, "face": "Ru(0001)", "about": "Part of a network of reactions for the thermal atomic layer deposition of Ru on itself. The slab was cut from the crystal at rev-vdW-DF2's lattice (a = 2.711, c = 4.276 Å), and is 6.4 Å thick, with its lowest 50% of atoms held. In rev-vdW-DF2's tests of this slab with Cl, CO and an adatom, a finer k-mesh than the energies' moved an energy of adsorption by up to 0.01 eV (0.5%), a wider cell (where the site was the same) by 0.01 eV (0.6%), and more held layers by 0.07 eV (3.3%), where the percentages are of those energies' mean size.", "method": "Plane-wave PAW DFT in our DFT code. rev-vdW-DF2 made the structures and vibrations, from starts that learned potentials proposed, and r²SCAN+rVV10, optB88-vdW and RPBE are single points on those structures. optB88-vdW is close kin to rev-vdW-DF2, so their agreement shows little, and RPBE has no dispersion, so it binds large fragments too weakly. A star marks what is adsorbed. Each fragment is alone in its cell on a clean face, where a film that grows is crowded and rough. Energies are electronic, with no zero-point energy unless they say so. The slab is Ru100, with its lowest 50 atoms held, in a cell of 1.59 nm² by 25 Å, with a dipole correction. Its k-mesh is 2×2 shifted for structures and 3×3 shifted for energies, which are extrapolated from a Gaussian smearing of 0.2 eV. Each energy had a search for lower electronic states. rev-vdW-DF2's also tested for a magnet, and the other methods have spin only where it found one. Wavenumbers are with the slab held still, so by the reduced mass the stretch of a bond to one of its atoms is too low, by up to about half where that atom is much the lighter. Reactants and products are each at their lowest found, and apart, from runs that aren't among those timed here. For a metal complex that any cycle doses, a whole silane, H2, O2, O3 and N2O, that is only among the forms in which it lands from the gas. Atoms count as bonded within 1.22 times the sum of their covalent radii plus 0.1 Å, and hollows of different stacking aren't told apart.", "search": "The learned potential PET-MAD began 18 scans and 40 guesses with the bonds half made, and refined the lowest, which it also tried at 24 other places. Another learned potential climbed from 32 copies of the lowest tops. DFT tried 2 of the lowest paths, and a lower one may exist. Moves between sites and conformers are taken to be faster than the step. One calculator jumped between all these structures, which is the likely cause of any warning on its trajectory's energy.", "known_errors": ["Against 15 barriers of small molecules on Ru, Rh, Ir and NiAl, derived from measurements (three are those of functionals that match molecular beams, one of them RPBE), the mean absolute error was 0.41 eV (46% of the mean size) in rev-vdW-DF2, 0.50 (55%) in r²SCAN+rVV10, 0.35 (39%) in optB88-vdW and 0.16 (18%) in RPBE. On average rev-vdW-DF2 put the 7 from the gas 0.56 eV (77%) too low, the 5 splittings on the surface 0.29 eV (31%) too low and the 3 recombinations 0.28 eV (22%) too high. In rev-vdW-DF2, 29 differences between them of over 0.2 eV (0.87 on average) were 58% off, and 86% had the right sign. So rev-vdW-DF2 missed our pass mark (0.2 eV and 25%, with differences under 50% off and 85% right in sign). RPBE met it. Trends between faces are barely tested. No measured case had a halogen, a precursor or a large ligand, or was on Mo or a silicide.", "In all 26 whole reactions that were checked against tabulated enthalpies (of metal halides, carbonyls and RuO₄), all four methods put the way from the gaseous precursor to the film too far uphill, by a mean 1.6 to 1.9 eV a molecule (47% to 57% of the mean size). Their spread doesn't show this error, and how it's shared among the steps is unknown.", "A random 162 steps were searched again on PET-MAD alone, about three times as hard and from another seed. In rev-vdW-DF2 its top was over 0.1 eV lower (about 14% of a typical barrier) in 24, and that much higher in 11. Only 10 of the lower ones were converged saddles that lead to the products, and those were at most 0.5 eV lower.", "As a test of the program alone, VASP made r²SCAN+rVV10 single points on the same structures for 1099 steps of smaller fragments without spin. Its barriers differed from our DFT code's by a mean 0.004 eV (0.6% of their mean size), and by at most 0.03."], "outcome": "The top is a saddle that was converged on DFT's forces, with a negative curvature along its mode. DFT relaxations from its two sides gave the structures before and after it. Those could stop at 0.05 eV/Å, so either may be a shelf and no true minimum.", "top_above_the_reactants_eV": {"rev-vdW-DF2": 1.33, "r²SCAN+rVV10": 1.38, "optB88-vdW": 1.41, "RPBE": 1.41, "range": "0.08 eV, 6% of their mean size (0.08 eV without RPBE)"}, "reaction_energy_eV": {"rev-vdW-DF2": 0.01, "r²SCAN+rVV10": 0.0, "optB88-vdW": 0.17, "RPBE": 0.06, "range": "0.17 eV, of values near zero (0.17 eV without RPBE)", "signs": "too near zero to tell"}, "rates": {"about": "By transition-state theory, at kT/h over the highest in free energy of the top and the two sides, with no tunnelling, diffusion or count of equivalent paths. Where two fragments meet, a constant is per site, and is to be multiplied by both coverages. The adsorbate's atoms vibrate harmonically on a rigid slab, with imaginary modes and those under 50 cm⁻¹ raised to that, which understates the entropy of what is loosely bound.", "°C": [200, 300, 400], "forward": {"rev-vdW-DF2_zero_point_change_to_the_top_eV": -0.17, "rev-vdW-DF2_prefactor_over_the_top_at_300_°C_per_s": "2.8e+12", "log10_rate_constant_per_s": {"rev-vdW-DF2": [0.0, 2.2, 3.8], "r²SCAN+rVV10": [-0.6, 1.8, 3.4], "optB88-vdW": [-0.9, 1.5, 3.2], "RPBE": [-0.8, 1.5, 3.2], "range": [0.9, 0.7, 0.6], "range_without_RPBE": [0.9, 0.7, 0.6]}}, "backward": {"rev-vdW-DF2_zero_point_change_to_the_top_eV": -0.1, "rev-vdW-DF2_prefactor_over_the_top_at_300_°C_per_s": "8.7e+12", "log10_rate_constant_per_s": {"rev-vdW-DF2": [-0.1, 2.2, 3.8], "r²SCAN+rVV10": [-0.8, 1.6, 3.3], "optB88-vdW": [0.7, 2.9, 4.4], "RPBE": [-0.4, 1.9, 3.6], "range": [1.5, 1.3, 1.1], "range_without_RPBE": [1.5, 1.3, 1.1]}}}, "in_rev-vdW-DF2": {"apart": {"Ru(CH3)Cp(CO)2*": "Ru to 3 Ru; C to 3 Ru (×2); O to 1 Ru (×2)", "O*": "O to 3 Ru", "Ru(CH2)Cp(CO)2*": "Ru to 3 Ru; C to 2 Ru; H to 1 Ru; C to 3 Ru (×2); O to 1 Ru (×2)", "OH*": "O to 3 Ru"}, "along_the_path": {"before": {"eV_against_the_top_on_the_structures_mesh": -1.22, "parting_C2–H4_Å": 1.1, "forming_H4–O20_Å": 2.61, "bonded": "Ru to 3 Ru; C to 2 Ru (×2); O to 1 Ru (×2); O to 3 Ru"}, "top": {"eV_against_the_top_on_the_structures_mesh": 0.0, "parting_C2–H4_Å": 1.44, "forming_H4–O20_Å": 1.27, "bonded": "Ru to 3 Ru; C to 1 Ru; C to 2 Ru (×2); O to 1 Ru (×2); O to 3 Ru"}, "after": {"eV_against_the_top_on_the_structures_mesh": -0.8, "parting_C2–H4_Å": 2.95, "forming_H4–O20_Å": 0.97, "bonded": "Ru to 3 Ru; C to 1 Ru; C to 2 Ru (×2); O to 1 Ru (×2); O to 3 Ru"}}, "at_the_top": {"bonds_to_the_slab_Å": {"Ru1–Ru(s)": [2.74, 2.74, 2.74], "C2–Ru(s)": [2.17], "C16–Ru(s)": [1.96, 2.26], "O17–Ru(s)": [2.27], "C18–Ru(s)": [1.97, 2.26], "O19–Ru(s)": [2.27], "O20–Ru(s)": [2.08, 2.08, 2.21]}, "own_bonds_Å": {"Ru1–C2": 2.17, "Ru1–C6": 2.31, "Ru1–C8": 2.27, "C6–C8": 1.43, "Ru1–C10": 2.23, "C8–C10": 1.43, "Ru1–C12": 2.23, "C10–C12": 1.43, "Ru1–C14": 2.28, "C6–C14": 1.43, "C12–C14": 1.43, "Ru1–C16": 2.09, "C16–O17": 1.24, "Ru1–C18": 2.09, "C18–O19": 1.24}, "bader_charge_e": -1.53, "bader_charges_e": {"Ru1": 0.66, "C2": -0.47, "C6": -0.09, "C8": -0.08, "C10": -0.09, "C12": -0.09, "C14": -0.08, "C16": 0.46, "O17": -1.09, "C18": 0.46, "O19": -1.09, "O20": -0.95}, "work_function_eV": {"clean": 5.29, "with_it": 4.4}, "d_band_centre_of_the_bonded_atoms_when_clean_eV": -1.46, "largest_move_of_a_slab_atom_Å": 0.27, "wavenumbers_cm-1": "1475i 41 69 71 84 116 138 163 165 240 264 267 282 292 306 317 329 344 352 375 393 431 445 497 501 553 570 573 634 712 801 805 814 816 825 849 906 916 994 995 1043 1047 1078 1107 1181 1244 1341 1342 1345 1404 1410 1469 1478 2936 3023 3116 3138 3142 3150 3159", "structure_Å": "Ru1 0.00 0.00 2.36; C2 0.00 2.17 2.40; H3 -0.92 2.45 2.94; H4 0.00 3.46 1.76; H5 0.91 2.45 2.94; C6 -0.04 -2.04 3.44; H7 -0.08 -3.00 2.93; C8 1.14 -1.33 3.81; H9 2.16 -1.65 3.60; C10 0.75 -0.11 4.45; H11 1.43 0.65 4.84; C12 -0.68 -0.07 4.48; H13 -1.30 0.73 4.90; C14 -1.16 -1.26 3.86; H15 -2.21 -1.52 3.69; C16 -1.91 0.42 1.62; O17 -2.82 1.05 2.18; C18 1.91 0.42 1.63; O19 2.82 1.05 2.18; O20 0.00 4.68 1.43; Ru(s) -1.38 -0.68 0.09; Ru(s) 0.00 1.78 0.26; Ru(s) 1.38 -0.68 0.09; Ru(s) -2.79 1.76 0.03; Ru(s) 2.79 1.76 0.03; Ru(s) -1.40 4.08 0.02; Ru(s) 1.40 4.08 0.02; Ru(s) 0.00 6.41 0.05"}}, "notes": ["Whatever has over nine atoms other than H is in a wider cell than the rest. Each energy is taken against its own cell's clean slab."], "run_times": ["a search for a fragment's poses with the learned potential PET-MAD (119 atoms): 1,992 s on 16 vCPUs (Intel Xeon).", "a search for a step's saddles with the learned potential PET-MAD (120 atoms): 2,539 s on 16 vCPUs (AMD EPYC).", "rev-vdW-DF2 search for a saddle and its ends in our DFT code, with the learned potential PET-MAD choosing the steps (120 atoms): 5,526 s on 16 vCPUs (Intel Xeon).", "rev-vdW-DF2 relaxation of a slab in our DFT code (100 atoms): 82 s on 16 vCPUs (AMD EPYC).", "rev-vdW-DF2 single point on a slab in our DFT code, with a search for lower electronic states, 3 runs (100 to 120 atoms): 47 to 1,929 s each on 16 vCPUs (AMD EPYC, Intel Xeon).", "r²SCAN+rVV10 single point on a slab in our DFT code, with a search for lower electronic states, 2 runs (100 to 120 atoms): 266 to 511 s each on 16 vCPUs (AMD EPYC, Intel Xeon).", "optB88-vdW single point on a slab in our DFT code, with a search for lower electronic states, 2 runs (100 to 120 atoms): 78 to 152 s each on 16 vCPUs (AMD EPYC).", "RPBE single point on a slab in our DFT code, with a search for lower electronic states, 2 runs (100 to 120 atoms): 54 to 131 s each on 16 vCPUs (AMD EPYC, Intel Xeon).", "searches for saddles and their ends with a learned potential, and not DFT (120 atoms): 8 s on one shared H100.", "rev-vdW-DF2 force constants of an adsorbate by finite differences in our DFT code, 4 runs (120 atoms): 1,195 to 1,737 s each on 16 vCPUs (AMD EPYC, Intel Xeon)."]}